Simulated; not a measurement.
{"formula": "Fe3O4", "space_group": "Fd-3m", "property": "relaxed structure and ground state", "method": {"name": "PBE+D3", "program": "dft", "in_general": "The crystal is relaxed with density functional theory in a plane-wave PAW code, using PBE+D3, with spin. That is PBE, a GGA functional, with the D3(BJ) correction for dispersion forces. DFT starts from a learned potential's guess (PET-MAD or PET-OMat) where that lies near the starting structure, and from the starting structure too where the guess goes far. A few collinear magnetic orders are tried wherever a moment survives, and the relaxation keeps the starting symmetry unless such an order lowers it. All this is at 0 K, for perfectly ordered crystals, without zero-point energy, spin–orbit coupling or a Hubbard U.", "caveats": ["The ground state's runs didn't search the filling of the open d or f shell, so a state of lower energy, perhaps with a gap, may have been missed."]}, "caution": "Some of these results are doubtful; see the notes after them.", "values": {"volume_Å3_per_atom": 10.35, "density_g_per_cm3": 5.31, "formation_energy_eV_per_atom": -1.296, "band_gap_eV": 0.0, "magnetic_order": "ferrimagnetic", "net_spin_moment_μB_per_formula_unit": 4.0, "largest_atomic_spin_moment_μB": 3.38}, "structure": {"origin_choice": 2, "cell": {"a": 8.338}, "sites": [["Fe", "8a", 0.125, 0.125, 0.125], ["Fe", "16d", 0.5, 0.5, 0.5], ["O", "32e", 0.2544, 0.2544, 0.2544]], "relaxed_in": "PBE+D3", "starting_structure": "a measured one from the Crystallography Open Database", "before_relaxation": {"space_group": "Fd-3m", "origin_choice": 2, "cell": {"a": 8.395}, "sites": [["Fe", "8a", 0.125, 0.125, 0.125], ["Fe", "16d", 0.5, 0.5, 0.5], ["O", "32e", 0.2546, 0.2546, 0.2546]]}}, "measured": ["Measured at 293 K: a = 8.395 Å (Gatta et al., Physics and Chemistry of Minerals, 2007; COD 9010939). The relaxed volume is 2.0% smaller. In the measured cell, the relaxed fractional coordinates put every atom within 0.01 Å of its measured place."], "notes_on_the_results": {"notes": ["Relaxed Fe₃O₄: space group Fd-3m, 14 atoms in the primitive cell, 10.35 Å³ per atom, 5.31 g/cm³", "Neighbours: Fe1 has 4 O at 1.87 Å [FeO₄ tetrahedron]. Fe2 has 6 O at 2.05 Å [FeO₆ octahedron]. O has 4 Fe (1 at 1.87 and 3 at 2.05 Å). The shortest Fe–Fe distance is 2.95 Å.", "Formation energy: −1.296 eV per atom, from ferromagnetic bcc Fe (space group Im-3m) and O₂ molecules.", "D3's coefficients for Fe aren't steady in this crystal. As its lengths go from 85% to 102%, their change moves D3's energy by 46 meV per atom, by the program s-dftd3. In our tests of HSE06+D3, crystals in which it moved by over 8 meV per atom typically came out 2% larger in volume than in r²SCAN+rVV10, and others 3% smaller. So this cell and its energy may be false.", "Magnetism: ferrimagnetic, with a net moment of 4.00 μB per formula unit (μ₀M = 0.643 T). Spins are parallel out to 2.95 Å, and opposed in all of the Fe1–Fe2 pairs at 3.46 Å and in none of the Fe1–Fe1 pairs at 3.61 Å. The moments within atomic spheres, whose radii are about 0.4 of each atom's shortest bond and so grow with it, are Fe1 −3.16, Fe2 3.38, O 0.08 μB.", "This is the lowest state found from 19 collinear starts. On the structure relaxed from parallel spins, rougher runs with fewer k-points give the states these energies in meV per Fe, by the share of pairs that are opposed: this order (none of Fe2–Fe2 at 2.99 Å and all of Fe1–Fe2 at 3.51 Å), −413; half of Fe2–Fe2 at 2.99 Å and 3/4 of Fe1–Fe2 at 3.51 Å, −303; half of Fe2–Fe2 at 2.99 Å and half of Fe1–Fe2 at 3.51 Å, −227; parallel, 0. With each relaxed and with the full k-points, this state lies 447 meV per Fe below parallel spins. The list leaves out further states, from −225 up.", "Band gap (PBE+D3): none, so it is a metal. The density of states at the Fermi level, averaged over about 0.1 eV, is 0.44 per eV per atom. Its spin polarisation is 100%, in favour of the minority spin. It is a half-metal: the majority spin has a gap of 0.66 eV, with the Fermi level 0.26 eV above the gap's lower edge."], "on_the_method": {"caveats": ["D3's coefficients for Fe aren't steady in this crystal. As its lengths go from 85% to 102%, their change moves D3's energy by 46 meV per atom, by the program s-dftd3. In our tests of HSE06+D3, crystals in which it moved by over 8 meV per atom typically came out 2% larger in volume than in r²SCAN+rVV10, and others 3% smaller. So this cell and its energy may be false.", "D3's coefficients change steeply with this crystal's size, which may have given it a false cell, energy, modulus or magnetic order."]}}, "run_times": {"this_calculation": ["PBE+D3 single point, 22 runs: from 3 s (14 atoms, 5×5×5 k-mesh, light settings) to 94 s (28 atoms, 64 k-points, spin-polarised, light settings) on 4 vCPUs, summing to 9.6 min.", "PBE+D3 single point (28 atoms, 64 k-points, spin-polarised, light settings): 34 s on 16 vCPUs (AMD EPYC).", "PBE+D3 relaxation, 2 runs (14 atoms, 7×7×7 k-mesh, spin-polarised, 5 steps): 10 to 13 s each on 16 vCPUs (AMD EPYC).", "PBE+D3 single point with band energies (14 atoms, 9×9×9 k-mesh, bands at 68 k-points, spin-polarised): 11 s on 16 vCPUs (AMD EPYC).", "PBE+D3 single point with band energies (14 atoms, 9×9×9 k-mesh, bands at 2 k-points, spin-polarised): 50 s on 4 vCPUs (Intel Xeon).", "s-dftd3, D3 dispersion energies at several volumes (14 atoms): 1 s on 4 vCPUs (Intel Xeon).", "Together these used 60 vCPU-minutes."]}}